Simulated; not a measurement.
{"formula": "CoPtTeO6", "space_group": "P4_2nm", "property": "electric field gradients and quadrupole couplings", "method": {"name": "r²SCAN+U (U = 2.3 eV on Co)", "program": "dft", "known_error": "In our tests on 74 crystals, none a known magnet or with a U, 83 quadrupole couplings lay typically 10% from the measured ones, but small ones can be far off, and in four salts with nearly degenerate d orbitals Fe's Mössbauer splittings were mostly 1.6 to 3 times too large."}, "notes": ["The gradients are for atoms at rest. Vzz is the tensor's principal value of largest size. A coupling is the size of eQVzz/h, for the isotope's tabulated quadrupole moment Q (Stone, IAEA, INDC(NDS)-0833, 2021). A site's number counts its element's sites in the structure's order.", "Spin–orbit coupling is left out, which can move the gradients at and beside Pt and Te. In our tests it moved some heavy elements' by next to nothing, and Bi's in Bi₂Se₃ by over half.", "The gradients are those of the magnetic state, whose order, uneven filling of the orbitals or slight distortion can give a site a gradient or an asymmetry that the structure's symmetry forbids. Where it makes a site's atoms differ, the largest is given. An NQR line leaves out the hyperfine field of that order, which would split it.", "The remaining notes are on the crystal's structure and ground state.", "In our tests on oxides, the gap in r²SCAN with a U missed measured ones by 0.5 eV on average, and was about as often too wide as too narrow.", "r²SCAN+U can choose the wrong magnetic order, or give one to a crystal that really has none."], "caution": "Some of these results are doubtful; see the notes after them.", "values": {"sites": {"Co": {"Vzz_1e21_V_per_m2": -11.4, "asymmetry": 0.13, "Vzz_axis": "along c", "isotope": "59Co", "quadrupole_coupling_size_MHz": 116, "highest_NQR_line_MHz": 24.8}, "Pt": {"Vzz_1e21_V_per_m2": null}, "Te": {"Vzz_1e21_V_per_m2": 2.27, "asymmetry": 0.63}, "O1": {"Vzz_1e21_V_per_m2": -15.4, "asymmetry": 0.59, "isotope": "17O", "quadrupole_coupling_size_MHz": 9.51, "highest_NQR_line_MHz": 2.69}, "O2": {"Vzz_1e21_V_per_m2": -15.3, "asymmetry": 0.89, "isotope": "17O", "quadrupole_coupling_size_MHz": 9.45, "highest_NQR_line_MHz": 2.55}, "O3": {"Vzz_1e21_V_per_m2": -14.2, "asymmetry": 0.98, "isotope": "17O", "quadrupole_coupling_size_MHz": 8.79, "highest_NQR_line_MHz": 2.33}}}, "structure": {"cell": {"a": 4.597, "c": 9.331}, "sites": [["Co", "2a", 0, 0, 0], ["Pt", "2a", 0, 0, 0.3338], ["Te", "2a", 0, 0, 0.669], ["O", "4c", 0.1897, 0.1897, 0.5045], ["O", "4c", 0.1923, 0.1923, 0.8286], ["O", "4c", 0.1995, 0.1995, 0.1682]], "relaxed_in": "r²SCAN+U (U = 2.3 eV on Co)", "starting_structure": "a calculated one from the Alexandria database"}, "ground_state": {"method": "r²SCAN+U", "program": "dft", "energy_above_hull_meV_per_atom": 0, "magnetic_order": "antiferromagnetic"}, "notes_on_the_results": {"notes": ["In 10²¹ V/m², Vzz comes out as −6.46 (asymmetry 0.34) at Pt. That isn't given as a value, since it's what is left of large parts that cancel, on which our codes have disagreed.", "By Löwdin's projections, Co's d orbitals hold 7.20 electrons, and dxy + dx²−y² − (dxz + dyz)/2 − dz² is −0.38, with z along the axis of Vzz. These counts move charge from anions to cations, so they compare only between sites with like neighbours, and to about 0.03 electron. A positive imbalance makes Vzz more positive, but uneven p orbitals, which aren't counted, often outweigh it.", "Where the asymmetry is near 1, Vzz's sign and axis say little.", "The remaining notes are on the crystal's structure and ground state.", "The electrons with a U may settle in several states, and this is the lowest that a search found in this cell."]}, "run_times": {"this_property": ["r²SCAN+U single point with electric field gradients (36 atoms, 96 k-points, spin-polarised): 74 s on 16 vCPUs (AMD EPYC).", "r²SCAN+U single point (36 atoms, 96 k-points, spin-polarised): 92 s on 16 vCPUs (AMD EPYC).", "Together these used 44 vCPU-minutes."]}}